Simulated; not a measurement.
{"formula": "SrPd3O4", "space_group": "Pm-3n", "property": "shifts of the vibrations at Γ with pressure", "method": {"name": "harmonic modes at Γ, from force constants by perturbation theory in r²SCAN, in cells with 2% less and more volume, with the shape and atoms relaxed", "program": "The DFT code, with our own scripts for the modes and their slopes", "known_error": "In our only test on a metal, Sb, the slope was nearly twice the measured one, while in 14 insulators without moments, half of 62 measured slopes, all under 10 cm⁻¹ per GPa, were met within 0.4."}, "notes": ["A Grüneisen parameter is −d ln ν/d ln V, and a slope is that times the frequency over the bulk modulus, both at zero pressure and 0 K.", "In our tests, two codes' Grüneisen parameters differed by up to 0.15 for lines above 170 cm⁻¹, and mostly by up to 0.4 for those from 90 to 150, and none under 90 was compared. For a line near 90 cm⁻¹ that pressure softens fast, they were −5.9 and −4.4.", "In our tests on 20 non-magnetic metals in r²SCAN, 1.5 times the k-points along each axis changed the highest line's Grüneisen parameter by 3% or less in 18, and by 10 and 14% in the other two.", "The k-points can move a metal's low modes far: in our tests a denser mesh raised one by half in one metal, and made a large imaginary one real in another."], "caution": "Some of these results are doubtful; see the notes after them.", "structure": {"cell": {"a": 5.844}, "sites": [["Sr", "2a", 0, 0, 0], ["Pd", "6c", 0.25, 0, 0.5], ["O", "8e", 0.25, 0.25, 0.25]], "relaxed_in": "r²SCAN", "starting_structure": "a measured one from the Crystallography Open Database"}, "values": {"highest_mode_slope_cm-1_per_GPa": 6.0, "highest_mode_gruneisen_parameter": 1.95, "least_gruneisen_parameter_of_modes_from_50_cm-1": 0.5, "modes": [{"frequency_cm-1": 152, "symmetry": "T1u", "allowed_in": "infrared", "gruneisen_parameter": 0.7, "slope_cm-1_per_GPa": 0.6, "kinetic_energy_and_motion": "Sr 49%, Pd 48%"}, {"frequency_cm-1": 154, "symmetry": "T1g", "allowed_in": "neither Raman nor infrared", "gruneisen_parameter": 0.8, "slope_cm-1_per_GPa": 0.8, "kinetic_energy_and_motion": "Pd 87%"}, {"frequency_cm-1": 158, "symmetry": "A2g", "allowed_in": "neither Raman nor infrared", "gruneisen_parameter": 1.7, "slope_cm-1_per_GPa": 1.5, "kinetic_energy_and_motion": "Pd 100%"}, {"frequency_cm-1": 162, "symmetry": "T2u", "allowed_in": "neither Raman nor infrared", "gruneisen_parameter": 2.0, "slope_cm-1_per_GPa": 1.9, "kinetic_energy_and_motion": "Sr 86%"}, {"frequency_cm-1": 164, "symmetry": "T1u", "allowed_in": "infrared", "gruneisen_parameter": 0.5, "slope_cm-1_per_GPa": 0.5, "kinetic_energy_and_motion": "Pd 70%, Sr 24%"}, {"frequency_cm-1": 180, "symmetry": "Eg", "allowed_in": "Raman", "gruneisen_parameter": 1.83, "slope_cm-1_per_GPa": 1.9, "kinetic_energy_and_motion": "Pd 98%"}, {"frequency_cm-1": 188, "symmetry": "T2g", "allowed_in": "Raman", "gruneisen_parameter": 1.75, "slope_cm-1_per_GPa": 1.9, "kinetic_energy_and_motion": "Pd 87%"}, {"frequency_cm-1": 254, "symmetry": "T2u", "allowed_in": "neither Raman nor infrared", "gruneisen_parameter": 1.46, "slope_cm-1_per_GPa": 2.1, "kinetic_energy_and_motion": "Pd 84%"}, {"frequency_cm-1": 320, "symmetry": "A2u", "allowed_in": "neither Raman nor infrared", "gruneisen_parameter": 1.45, "slope_cm-1_per_GPa": 2.7, "kinetic_energy_and_motion": "O 100%"}, {"frequency_cm-1": 376, "symmetry": "T1g", "allowed_in": "neither Raman nor infrared", "gruneisen_parameter": 1.5, "slope_cm-1_per_GPa": 3.2, "kinetic_energy_and_motion": "O 93%"}, {"frequency_cm-1": 385, "symmetry": "T1u", "allowed_in": "infrared", "gruneisen_parameter": 1.42, "slope_cm-1_per_GPa": 3.1, "kinetic_energy_and_motion": "O 91%"}, {"frequency_cm-1": 454, "symmetry": "A2g", "allowed_in": "neither Raman nor infrared", "gruneisen_parameter": 1.09, "slope_cm-1_per_GPa": 2.9, "kinetic_energy_and_motion": "O 100%"}, {"frequency_cm-1": 481, "symmetry": "Eu", "allowed_in": "neither Raman nor infrared", "gruneisen_parameter": 2.05, "slope_cm-1_per_GPa": 5.7, "kinetic_energy_and_motion": "O 100%; stretches Pd–O"}, {"frequency_cm-1": 484, "symmetry": "T2u", "allowed_in": "neither Raman nor infrared", "gruneisen_parameter": 2.03, "slope_cm-1_per_GPa": 5.7, "kinetic_energy_and_motion": "O 99%; stretches Pd–O"}, {"frequency_cm-1": 499, "symmetry": "T2g", "allowed_in": "Raman", "gruneisen_parameter": 2.03, "slope_cm-1_per_GPa": 5.8, "kinetic_energy_and_motion": "O 87%; stretches Pd–O"}, {"frequency_cm-1": 509, "symmetry": "T1g", "allowed_in": "neither Raman nor infrared", "gruneisen_parameter": 1.99, "slope_cm-1_per_GPa": 5.8, "kinetic_energy_and_motion": "O 93%; stretches Pd–O"}, {"frequency_cm-1": 530, "symmetry": "Eg", "allowed_in": "Raman", "gruneisen_parameter": 1.75, "slope_cm-1_per_GPa": 5.3, "kinetic_energy_and_motion": "O 98%; stretches Pd–O"}, {"frequency_cm-1": 535, "symmetry": "T1u", "allowed_in": "infrared", "gruneisen_parameter": 1.95, "slope_cm-1_per_GPa": 6.0, "kinetic_energy_and_motion": "O 86%; stretches Pd–O"}], "bulk_modulus_GPa": 173}, "ground_state": {"method": "r²SCAN", "program": "dft", "energy_above_hull_meV_per_atom": 0, "magnetic_order": "none"}, "notes_on_the_results": {"notes": ["If it's really a metal, free electrons largely hide the infrared lines.", "A separate calculation of its harmonic spectrum, by frozen waves, found no imaginary mode at its own wavevectors.", "The remaining notes are on the crystal's structure and ground state.", "The ground state's bands, in r²SCAN, touch or overlap only slightly, and that functional can close a real gap."]}, "run_times": {"this_property": ["r²SCAN relaxation in a fixed cell, 3 runs (16 atoms, 500 k-points, 1 step): 7 to 8 s each on 16 vCPUs, summing to 22 s.", "r²SCAN DFPT Γ-point phonons with their ground state, 3 runs (16 atoms, 500 k-points): 16 to 17 min each on 16 vCPUs (AMD EPYC), summing to 49 min.", "Together these used 13 vCPU-hours."]}}